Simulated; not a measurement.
{"formula": "AgCdRhCl6", "space_group": "P-31c", "property": "refractive index and optical absorption", "method": {"name": "r²SCAN by independent particles, moved to HSE06's gap, without excitons, local fields, phonons or spin–orbit coupling", "program": "dft", "known_error": "In our tests on 54 crystals with direct gaps over 1.2 eV, it missed the refractive index measured below the gap by 3% on average, while Abbe numbers were about a quarter too high, and absorption near the edge was often only half the measured."}, "notes": ["If this gap lies between the filled and the empty d levels of Rh, excitations within that shell can absorb light far below it.", "The onsets share the error of HSE06's gap. In our tests on 13 compounds of Ru, Rh or Os without moments, to which it gave under 2.3 eV, HSE06's gap was always wider than the measured one, by 0.35 eV on average.", "Coordinates of k are in the reciprocal axes of the conventional cell.", "The remaining notes are on the crystal's structure and ground state.", "r²SCAN puts Cu's and Ag's filled d levels too high, so such a compound's gap is typically 1 to 2 eV too narrow, and can close."], "structure": {"cell": {"a": 6.427, "c": 11.629}, "sites": [["Ag", "2b", 0, 0, 0], ["Cd", "2c", "1/3", "2/3", 0.25], ["Rh", "2d", "2/3", "1/3", 0.25], ["Cl", "12i", 0.0326, 0.3704, 0.6321]], "relaxed_in": "r²SCAN", "starting_structure": "a calculated one from the Alexandria database"}, "values": {"refractive_index_at_long_wavelengths": 2.11, "electronic_permittivity": 4.46, "refractive_index_at_589_nm": 2.23, "refractive_index_at_589_nm_by_polarisation": {"across c": 2.23, "along c": 2.24}, "birefringence_at_long_wavelengths": 0.01, "birefringence_at_589_nm": 0.002, "abbe_number": 10, "onset_of_direct_absorption_at_1_per_μm_eV": 3.13, "onset_above_band_gap_eV": 0.21, "onset_of_direct_absorption_at_10_per_μm_eV": 3.19, "direct_absorption_at_589_nm_per_μm": 0, "efficiency_of_an_ideal_solar_cell_0.5_μm_thick_by_direct_absorption_percent": 3.1}, "ground_state": {"method": "r²SCAN", "program": "dft", "energy_above_hull_meV_per_atom": 13, "magnetic_order": "none"}, "notes_on_the_results": {"notes": ["Every transition is moved up by 1.24 eV, which makes the least direct gap 3.08 eV, as in HSE06. The band gap in HSE06 is 2.93 eV, and without phonons nothing is absorbed between the two.", "The transition across r²SCAN's least direct gap, at a point near k = (0.45, −0.21, 0.45), is forbidden or nearly so: its Kane energy 2|p|²/m is under 0.01 eV. No transition at that point up to 3.0 eV higher has a mean Kane energy of 1 eV.", "The polarisations' onsets lie close together: their spread, from where one reaches 1 per μm to where all do, is 0.01 eV.", "Up to 10 eV, the mean ε₂, smoothed by 0.1 eV, has peaks of 3.4 at 3.6 eV, 3.9 at 4.6 eV and 4.9 at 6.8 eV.", "Sunlight (AM1.5G) offers 2.3 mA/cm² above the band gap of 2.93 eV, of which a film 500 nm thick on a mirror, with no reflection at its front, absorbs 1.3 by direct transitions. With only the radiative loss of a perfect absorber with that gap, a film's efficiency would be 3.1%."]}, "run_times": {"this_property": ["HSE06 single point with band energies (18 atoms, 32 k-points, bands at 2 k-points): 68 s on 16 vCPUs (Intel Xeon).", "r²SCAN single point with independent-particle optics (18 atoms, 48 k-points, 186 bands, k·p interpolation between the k-points): 98 s on 4 vCPUs (Intel Xeon).", "r²SCAN single point with independent-particle optics (18 atoms, 48 k-points, 1 k-point for the optics, 41 empty bands): 51 s on 4 vCPUs (Intel Xeon).", "Together these used 28 vCPU-minutes."]}}